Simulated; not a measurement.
{"formula": "HgSiSe2", "space_group": "I4/mcm", "property": "band gap", "method": {"name": "HSE06, without phonons or spin–orbit coupling, but for the values that name the coupling", "program": "dft", "known_error": "In our tests HSE06 closed several narrow gaps, of up to 0.3 eV, and an optical one of 0.75 eV. A zero can also be false where the real crystal has a lower symmetry."}, "notes": ["The calculation keeps the crystal's symmetry, so it could miss a gap that needs orbitals or charges to order, or atoms to pair."], "values": {"band_gap_eV": 0.0, "band_gap_with_spin_orbit_eV": 0.0}, "structure": {"cell": {"a": 8.902, "c": 5.773}, "sites": [["Hg", "4c", 0, 0, 0], ["Si", "4b", 0, 0.5, 0.25], ["Se", "8h", 0.1408, 0.6408, 0]], "relaxed_in": "r²SCAN+rVV10", "starting_structure": "a calculated one from the Alexandria database"}, "ground_state": {"method": "r²SCAN+rVV10", "program": "dft", "energy_above_hull_meV_per_atom": 99, "band_gap_eV": 0.0, "band_gap_with_spin_orbit_eV": 0.0, "magnetic_order": "none"}, "notes_on_the_results": {"notes": ["When HSE06 is made self-consistent with spin–orbit coupling, there is still no gap."]}, "run_times": {"this_property": ["HSE06 single point with band energies (8 atoms, 81 k-points, bands at 7 k-points): 26 s on 16 vCPUs (Intel Xeon).", "r²SCAN+SOC single point with band energies (8 atoms, 160 k-points, with a search for the band edges over many further k-points): 38 s on 16 vCPUs (Intel Xeon).", "HSE06+SOC single point with band energies (8 atoms, 81 k-points, bands at 3 k-points): 2.6 min on 32 vCPUs (Intel Xeon).", "r²SCAN single point, 2 runs (8 atoms): 7 s (45 k-points) and 18 s (384 k-points) on 4 vCPUs (Intel Xeon).", "r²SCAN single point with band energies (8 atoms, 256 k-points, bands at 139 k-points): 20 s on 16 vCPUs (Intel Xeon).", "Together these used 1.8 vCPU-hours."]}}